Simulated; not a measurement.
{"formula": "TiW3", "space_group": "Fm-3m", "property": "barrier to an atom's migration", "of": {"atom": "W", "mechanism": "interstitial", "path": "the easiest"}, "method": {"name": "a search for hops in the learned potential PET-MAD, which gave no path to be calculated in r²SCAN", "program": "UPET 0.3.1 and ASE 3.30", "known_error": "For self-interstitials in our tests, plain r²SCAN was within 0.06 eV of the measured barrier in four pure metals, and 0.8 eV above it in platinum."}, "notes": ["The search ran in the learned potential PET-MAD, in a supercell of 64 atoms that repeats every 10.9 Å, with the crystal's lattice held. The interstitial and its saddles were then relaxed again in a cell of 256 atoms (17.9 Å), whose energies are given.", "Within one search, any second potential only recalculates the energies, with no atom moved, and its figures aren't given here.", "The values leave out spin–orbit coupling."], "caution": "The crystal's structure or ground state is in some doubt; see the notes after the results.", "values": {"barrier_eV": null}, "structure": {"cell": {"a": 6.32}, "sites": [["Ti", "4a", 0, 0, 0], ["W", "4b", 0.5, 0.5, 0.5], ["W", "8c", 0.25, 0.25, 0.25]], "relaxed_in": "r²SCAN", "starting_structure": "an ordered model of a disordered alloy, made by putting other elements into a structure from the Materials Project or the Crystallography Open Database and relaxing it with the learned potential PET-OMat"}, "ground_state": {"method": "r²SCAN", "program": "dft", "energy_above_hull_meV_per_atom": 35, "magnetic_order": "none"}, "notes_on_the_results": {"notes": ["No barrier is given, since in the learned potential PET-MAD the extra W takes a site of Ti and pushes that atom out, which would then move on in its place.", "The interstitial can rest in several forms. The lowest turned up only along one of the paths, and is at (0.00, 0.50, 0.50), with 8 W at 2.68 to 2.75 Å (1 atom of Ti has moved 4.1 Å). Form A, which is 1.49 eV higher, is at (0.07, 0.43, 0.50), with 1 Ti at 2.14 Å and 6 W at 2.39 to 2.79 Å (1 atom of Ti has moved 1.5 Å). Form B, which is 1.78 eV higher, is a pair of W atoms 2.24 Å apart that share one W1 site. Form C, which is 1.85 eV higher, is a pair of W atoms 2.26 Å apart that share one W2 site.", "Energies are counted from the interstitial's lowest form. The interstitial's lowest hops are one from form A to form A, of 0.89 Å along ⟨100⟩, with its saddle at 1.49 eV; one from form A to form C, in which 2 atoms move together, by 1.94 and 1.13 Å, at 2.15 eV in the smaller cell; one from form A to form C, in which 2 atoms move together, by 1.29 and 1.13 Å, at 2.17 eV in the smaller cell; one from form B to form B, in which the interstitial only turns in place, 2 atoms moving by 1.16 and 1.16 Å, at 2.25 eV; one from form B to form B, in which the interstitial only turns in place, 2 atoms moving by 1.36 and 1.35 Å, at 2.25 eV. A saddle that is given only for the smaller cell couldn't be followed into the larger. Of 16 candidate hops, 7 were followed to a saddle, and 1 of those proved to be several hops in a row.", "As the potential relaxes them, without DFT, the hops that it followed to a saddle cross the crystal in all three directions at 2.15 eV, which fails a check and may be far off. That figure doesn't count as a value. As the potential relaxes it, a form of the interstitial has equivalent places 0.7 Å apart, which the search counts as one. No saddle was sought for the step between them, so if the path needs that step, the barrier may be higher. Every barrier, place, length and energy here, but the perfect crystal's, comes from structures that the learned potential relaxed and DFT didn't.", "The remaining notes are on the crystal's structure and ground state.", "Another structure of this formula, one built by analogy with a form of TiMo₃, in space group Immm, lies 12 meV per atom below the crystal."]}, "run_times": {"this_property": ["The learned potential PET-MAD, relaxations and nudged elastic bands for an interstitial's hops (65 atoms, at least 7 paths, minima and saddles relaxed again with 257 atoms): 15 min on 16 vCPUs (Intel Xeon)."]}}